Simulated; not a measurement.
{"formula": "Y6TeO12", "space_group": "R-3", "property": "spin–orbit splittings at the band edges", "method": {"name": "r²SCAN with spin–orbit coupling", "program": "dft", "known_error": "In our tests on 11 semiconductors with no atom heavier than tellurium, r²SCAN's split-off energies were typically 5% under the measured ones (in Carrier and Wei, arXiv:cond-mat/0403409), while its gaps are usually too narrow, and its spin splittings have had only one test against measurement (Sakano et al., arXiv:1205.3005)."}, "notes": ["The bands, and so the gap, were made self-consistent with spin–orbit coupling, with no atom moved.", "The crystal has an inversion, which with time reversal keeps every level twofold, so no band's spins are split.", "Coordinates of k are in the reciprocal axes of the conventional cell.", "The remaining notes are on the crystal's structure and ground state.", "The gap in r²SCAN is typically 20 to 30% too narrow, by our tests."], "values": {"r²SCAN_gap_without_the_coupling_eV": 3.69, "r²SCAN_gap_with_the_coupling_eV": 3.7, "valence_top_at": "near k = (0.47, −0.39, 0.26)", "conduction_bottom_at": "Γ", "valence_spin_splitting_meV": 0, "valence_spin_splitting_coefficient_α_eV_Å": 0, "conduction_spin_splitting_meV": 0, "conduction_spin_splitting_coefficient_α_eV_Å": 0}, "structure": {"cell": {"a": 9.784, "c": 9.334}, "sites": [["Y", "18f", 0.0415, 0.2532, 0.6441], ["Te", "3a", 0, 0, 0], ["O", "18f", 0.0318, 0.2241, 0.4011], ["O", "18f", 0.0408, 0.1849, 0.8888]], "relaxed_in": "r²SCAN", "starting_structure": "a calculated one from the Materials Project"}, "ground_state": {"method": "r²SCAN", "program": "dft", "energy_above_hull_meV_per_atom": 0, "magnetic_order": "none"}, "notes_on_the_results": {"notes": ["Without the coupling, neither edge is a threefold level that lies clear of the other bands, so no split-off energy is given."]}, "run_times": {"this_property": ["r²SCAN+SOC single point with band energies (19 atoms, 54 k-points, with a search for the band edges): 3.6 min on 16 vCPUs (AMD EPYC)."]}}